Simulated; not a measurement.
{"formula": "MgTeO3·6H2O", "space_group": "R3", "property": "relaxed structure and formation energy", "method": {"name": "r²SCAN+rVV10", "program": "dft", "known_error": "On molecular and organic crystals with hydrogen in our tests, none with a Hubbard U, it put 14 formation energies 0.1 eV per atom below their measured enthalpies, and made volumes 5% too small, on average. Its competing phases and elements may have used any of our builds. Put on one zero, their energies agreed within 0.13 meV per atom in nine of ten, but about one magnetic run in fifty ended in another state."}, "notes": ["A learned potential took the relaxation's first steps, and DFT finished it. No distortion of lower symmetry was looked for, except any that an order of spins or orbitals brings, so the crystal may be unstable against one.", "The values with spin–orbit coupling rest on a further run, with no atom moved. All the others leave it out.", "The hull is built from a list of measured and predicted phases of these elements, in the same method. Most of those were relaxed by a learned potential and then loosely by DFT, which in a few left the potential's cell as it was.", "The formation energy leaves out zero-point energy, which matters with so much hydrogen.", "The cohesive energy is relative to free atoms, and not to free molecules.", "A label such as H1 counts that element's sites, in the structure's order.", "The formation energy is relative to hcp Mg, H₂ molecules, trigonal Te and O₂ molecules.", "In a crystal of molecules, the gap in r²SCAN+rVV10 was typically 35 to 45% narrower than by G₀W₀ in our tests."], "structure": {"cell": {"a": 8.933, "c": 8.767}, "sites": [["Mg", "3a", 0, 0, -0.0015], ["H", "9b", 0.0224, 0.1834, 0.2527], ["H", "9b", 0.0237, 0.4081, 0.7843], ["H", "9b", 0.0307, 0.5541, 0.5062], ["H", "9b", 0.1341, 0.761, 0.4944], ["Te", "3a", 0, 0, 0.5398], ["O", "9b", 0.0078, 0.8131, 0.8669], ["O", "9b", 0.0593, 0.2043, 0.4335], ["O", "9b", 0.1492, 0.476, 0.8088]], "relaxed_in": "r²SCAN+rVV10", "before_relaxation": {"source": "a calculated one from the Materials Project", "space_group": "R3", "cell": {"a": 9.047, "c": 9.034}, "sites": [["Mg", "3a", 0, 0, 0], ["H", "9b", 0.022, 0.1851, 0.2514], ["H", "9b", 0.0235, 0.4063, 0.7843], ["H", "9b", 0.0337, 0.557, 0.5077], ["H", "9b", 0.1371, 0.7637, 0.4943], ["Te", "3a", 0, 0, 0.5317], ["O", "9b", 0.0045, 0.8121, 0.8685], ["O", "9b", 0.0585, 0.2052, 0.4292], ["O", "9b", 0.1487, 0.4734, 0.8099]]}}, "values": {"formation_energy_eV_per_atom": -1.268, "energy_above_hull_meV_per_atom": 0, "cohesive_energy_eV_per_atom": 3.79, "band_gap_eV": 4.79, "gap_is_direct": false, "least_direct_gap_eV": 4.88, "density_g_per_cm3": 2.53, "volume_Å3_per_atom": 8.78, "magnetic_order": "none", "formation_energy_with_spin_orbit_eV_per_atom": -1.266, "band_gap_with_spin_orbit_eV": 4.7, "least_direct_gap_with_spin_orbit_eV": 4.74, "dimensions_of_bonding": 0, "is_polar": true, "nearest_neighbours_Å": {"H–O": 0.98, "Te–O": 1.87, "Mg–O": 2.06}, "neighbours": {"Mg": "6 O (3 at 2.06 and 3 at 2.10 Å) [MgO₆ octahedron]", "H1, H2 and H4": "1 O at 0.99 to 1.00 Å, facing 1 O at 1.61 to 1.67 Å (O–H···O 171 to 175°)", "H3": "1 O at 0.98 Å, facing 1 O at 1.78 Å (O–H···O 167°)", "Te": "3 O at 1.87 Å [TeO₃ trigonal pyramid]", "O1 and O3": "2 H at 0.98 to 1.00 Å (103 to 109° apart) and 1 Mg at 2.06 to 2.10 Å", "O2": "3 H (1 at 1.61, 1 at 1.65 and 1 at 1.67 Å) (bonded to other atoms) and 1 Te at 1.87 Å"}, "lowest_mixture_of_other_formulas": [{"formula": "H2O", "space_group": "R-3", "share_of_atoms": 0.739, "formation_energy_eV_per_atom": -1.067, "structure_is_from": "the Materials Project"}, {"formula": "Mg2Te3O8", "space_group": "C2/c", "share_of_atoms": 0.188, "formation_energy_eV_per_atom": -1.792, "structure_is_from": "the Materials Project"}, {"formula": "Mg(OH)2", "space_group": "P-3m1", "share_of_atoms": 0.072, "formation_energy_eV_per_atom": -1.908, "structure_is_from": "the Materials Project"}], "energy_above_that_mixture_meV_per_atom": -3}, "notes_on_the_results": {"notes": ["The strongest bonds, judged by their lengths, form separate MgO₆H₁₂ and TeO₃ groups, and the shortest contact between those is H–O at 1.61 Å. Between atoms other than H it is O–O at 2.61 Å.", "Learned potentials relaxed some other structures of this formula and put them higher, and DFT didn't calculate them. The nearest is in space group P1, and is estimated to lie about 270 meV per atom higher.", "The relaxed crystal is itself among the listed phases, one from the Materials Project, and the Materials Project or the COD lists a sample in its space group.", "No moments survive from a start with parallel spins.", "The band gap is indirect, from the zone-boundary point k = (0, 1, 0.5) to the zone-boundary point k = (0.5, 0.5, 0). The least direct gap lies at a point near k = (0, 1, 0.34). Here k is in the reciprocal axes of the conventional cell."]}, "run_times": {"relaxation_and_ground_state": ["r²SCAN+rVV10 single point (23 atoms, 54 k-points, spin-polarised): 7 s on 16 vCPUs (AMD EPYC).", "r²SCAN+rVV10 single point (23 atoms, 54 k-points): 9 s on 4 vCPUs (AMD EPYC).", "r²SCAN+rVV10 relaxation, 2 runs (23 atoms): 10 s (54 k-points, 8 steps) and 12 s (250 k-points, 2 steps) on 16 vCPUs (AMD EPYC).", "r²SCAN+rVV10 single point with band energies, 2 runs (23 atoms, 54 k-points): 7 s (bands at 71 k-points) and 8 s (bands at 70 k-points) on 16 vCPUs (AMD EPYC).", "r²SCAN+rVV10+SOC single point with band energies (23 atoms, 54 k-points, bands at 11 k-points): 8 s on 16 vCPUs (AMD EPYC).", "Together these used 14 vCPU-minutes."]}}